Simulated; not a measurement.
{"series": "Li on C's site in diamond, at each charge, as a scatterer of heat", "what_changes": "the charge", "about": "These values are gathered from the members' own records, and the series may have further members that aren't given here. A pair of members is compared in the methods that have both. The methods disagree on it if two put it in opposite orders, each by more than any stated margin, and it's otherwise too close to tell if one is within that margin. Signs are counted likewise. A percentage is null where the mean size is within the margin. Agreement between methods doesn't show that they're right.", "quantities": [{"quantity": "the thermal resistivity that 1e20 defects per cm³ add at 300 K, in m K/kW", "methods_and_checks": ["Each value is from VASP's force constants in that method, our T-matrix for one defect, and phono3py's Boltzmann equation, with our own sum over the three lowest branches. HSE06 and PBEsol take part of their force constants from r²SCAN, so the three aren't independent. Scattering by free carriers is left out, and for dopants that give them the measured added resistivity is typically four times r²SCAN's. For other impurities r²SCAN's is typically off by a factor of 1.6, either way. Both missed our pass mark of 1.5. Defects nearly always lower the conductivity, so the tally of signs says little here."], "members": [{"member": "a charge of +1", "note": "It's rough in every method, for a reason that its own record gives. In r²SCAN the guest has moved 0.5 Å off the site of the C that it replaces, so it isn't a plain substitution.", "r²SCAN": 1.24, "HSE06": 1.12, "PBEsol": 1.3}, {"member": "a charge of 0", "note": "It's rough in r²SCAN, for a reason that its own record gives.", "r²SCAN": 1.37}]}, {"quantity": "the fall in the conductivity, as a mean over directions, at 300 K with 1e20 defects per cm³, in per cent", "methods_and_checks": ["Each value is from VASP's force constants in that method, our T-matrix for one defect, and phono3py's Boltzmann equation, with our own sum over the three lowest branches. HSE06 and PBEsol take part of their force constants from r²SCAN, so the three aren't independent. Scattering by free carriers is left out, and for dopants that give them the measured added resistivity is typically four times r²SCAN's. For other impurities r²SCAN's is typically off by a factor of 1.6, either way. Both missed our pass mark of 1.5. Defects nearly always lower the conductivity, so the tally of signs says little here."], "members": [{"member": "a charge of +1", "note": "It's rough in every method, for a reason that its own record gives. In r²SCAN the guest has moved 0.5 Å off the site of the C that it replaces, so it isn't a plain substitution.", "r²SCAN": 73.7, "HSE06": 73.7, "PBEsol": 74.2}, {"member": "a charge of 0", "note": "It's rough in r²SCAN, for a reason that its own record gives.", "r²SCAN": 75.5}]}, {"quantity": "the guest's mean stiffness against being moved alone, as a change in per cent from that of the atom that it replaces", "methods_and_checks": ["Each value is from VASP's force constants in that method, our T-matrix for one defect, and phono3py's Boltzmann equation, with our own sum over the three lowest branches. HSE06 and PBEsol take part of their force constants from r²SCAN, so the three aren't independent. Scattering by free carriers is left out, and for dopants that give them the measured added resistivity is typically four times r²SCAN's. For other impurities r²SCAN's is typically off by a factor of 1.6, either way. Both missed our pass mark of 1.5."], "members": [{"member": "a charge of +1", "note": "It's rough in every method, for a reason that its own record gives. In r²SCAN the guest has moved 0.5 Å off the site of the C that it replaces, so it isn't a plain substitution.", "r²SCAN": -71.0, "HSE06": -71.0, "PBEsol": -69.0}, {"member": "a charge of 0", "note": "It's rough in r²SCAN, for a reason that its own record gives.", "r²SCAN": -71.0}]}]}